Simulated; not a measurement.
{"formula": "MnGaF5", "space_group": "C2/c", "property": "lattice thermal conductivity", "of": {"temperature_K": 600}, "method": {"name": "the phonons' Boltzmann equation with three-phonon, four-phonon and isotope scattering but none by spins, and wave-like tunnelling between branches, on forces from r²SCAN+U", "program": "The DFT code, phono3py 4.13 and FourPhonon 1.3, with our own scripts for the force constants", "known_error": "In our tests near 300 K, some in PBEsol, crystals that were too anharmonic for this method or had imaginary modes came out at 0.3 to 4 times the measured value."}, "notes": ["The crystal is taken as perfectly ordered, and any mixing of its elements on one kind of site, as in a solid solution, would usually lower the conductivity, and greatly if their masses differ widely.", "The forces are those of the antiferromagnetic state that was calculated, at 0 K. Heat that the spins carry is left out, and so is their scattering of phonons. That scattering would lower the lattice's part, above all where the spins are disordered. In our test at 300 K, MnF₂, MnO and MnTe, and NiO and Fe₂O₃ with a U, came out at 0.7 to 1.4 times their measured conductivities, but Cr₂O₃ at 3.4 times.", "An element's sites are numbered in the order in which the structure lists them.", "Wavevectors q are in the reciprocal axes of the conventional cell.", "The remaining notes are on the crystal's structure and ground state.", "In our tests on five chlorides and bromides, the gap in r²SCAN with a U was up to 1.5 eV too narrow. We have tested no fluoride, whose gap may be several eV too narrow.", "r²SCAN+U can choose the wrong magnetic order, or give one to a crystal that really has none."], "caution": "Some of these results are doubtful; see the notes after them.", "structure": {"cell": {"a": 8.595, "b": 6.227, "c": 7.412, "beta": 115.75}, "sites": [["Mn", "4e", 0, 0.4628, 0.25], ["Ga", "4a", 0, 0, 0], ["F", "4e", 0, 0.086, 0.25], ["F", "8f", 0.0209, 0.2972, 0.9688], ["F", "8f", 0.2374, 0.0337, 0.6266]], "relaxed_in": "r²SCAN+U (U = 1.7 eV on Mn)", "starting_structure": "a calculated one from the Alexandria database"}, "values": {"conductivity_W_per_m_K": null}, "ground_state": {"method": "r²SCAN+U", "program": "dft", "energy_above_hull_meV_per_atom": 10, "magnetic_order": "antiferromagnetic"}, "notes_on_the_results": {"notes": ["The conductivity isn't settled, since at 600 K the calculated widths of its phonons are on average 24.3% of their frequencies, counting none as over 100%, and we trust this perturbation theory only up to 8%. Without four-phonon scattering, whose calculated rates are unsure once they are so high, the mean width would be 13.0%. The fitted force constants give no imaginary phonon.", "The solution itself came to 1.22 W/(m K), as a mean over directions. That and the figures below may be far off, and count as no values. In our tests, crystals that were too anharmonic mostly came out at 0.4 to 0.9 times their measured conductivities, but CuI at 4 times. The force constants were fitted to the forces in 100 randomly displaced supercells, with Born charges found by perturbation theory with PBEsol+U, on the crystal as relaxed in that, with a U of 3.9 eV on Mn.", "By direction, the solution came to 1.47 W/(m K) along a, 0.98 along b and 1.17 along c, and its principal values are 0.98, 1.17 and 1.52. The lowest lies along b.", "The heat capacity is 3.10 MJ/(m³ K). In displacements as large as classical thermal motion's, the cubic forces are 26% of the harmonic ones. The strongest bonds set that figure, which says little of a loosely held atom. Over all the modes, most of which carry little heat, the phonons' widths are on average 24.3% of their frequencies, and would be 13.0% without four-phonon scattering. Four-phonon collisions make 40% of the scattering of those that carry the heat.", "Half of the heat is carried by phonons below 110 cm⁻¹, and nine tenths below 408, in a spectrum that reaches 674. Half is carried by free paths of over 0.39 nm, in modes that hold 6.0% of the heat capacity. Half is carried by phonons that are faster than 2.3 km/s, and half by those that live longer than 0.17 ps. These medians follow whichever modes still carry the heat, so more scattering can raise them.", "By frequency, in steps of 100 cm⁻¹ from zero, the shares of the heat are 47, 16, 16, 10, 4 and 4%, with 2% above 600. By branch, counted from the lowest at each wavevector, the first 6 carry 13, 17, 5, 6, 4 and 3%, and the other 36 together 51%.", "These are the 8 modes with the largest shares of the heat on this mesh of 630 wavevectors, each with its number of equivalent wavevectors, its frequency, speed and lifetime, and their joint share: branch 2 at q = (0, 0, 1/7), ×2, 27 cm⁻¹, 6.3 km/s, 2.8 ps, 4.0%; branch 2 at q = (1/5, 0, 0), ×2, 19 cm⁻¹, 2.1 km/s, 10 ps, 1.8%; branch 2 at q = (1/5, 0, −1/7), ×2, 39 cm⁻¹, 4.5 km/s, 2.0 ps, 1.7%; branch 2 at q = (1/5, 0, −2/7), ×2, 33 cm⁻¹, 4.8 km/s, 2.5 ps, 1.6%; branch 1 at q = (1/5, 1/9, −2/7), ×4, 35 cm⁻¹, 4.2 km/s, 1.6 ps, 1.4%; branch 2 at q = (1/5, 1/9, 0), ×4, 38 cm⁻¹, 5.1 km/s, 0.80 ps, 1.3%; branch 1 at q = (0, 2/9, 1/7), ×4, 35 cm⁻¹, 4.9 km/s, 1.1 ps, 1.3%; branch 2 at q = (0, 1/9, 1/7), ×4, 30 cm⁻¹, 4.4 km/s, 1.1 ps, 1.2%. The modes nearest Γ also stand for the longer waves that the mesh misses, so their shares, and those of the lowest frequencies, depend on the mesh. The four-phonon rates are sampled at random, so the lifetime and share of a mode that is scattered mostly that way can be far off.", "It would be 32% higher without four-phonon scattering, the same with one isotope of each element, and the same by relaxation times, which treat every collision as resisting the flow. Tunnelling between modes gives 69% of it, or 0.85 W/(m K), which is left out of the shares of the heat above. Our own correction for the longest sound waves, which phono3py's mesh samples poorly, gives 2% of the conductivity. In grains of 100 nm, whose walls scatter every phonon, it is 1.21 W/(m K), or 99% as much. That includes 0.85 W/(m K) of tunnelling, which was calculated again with the walls' scattering added to the modes' widths. Of the heat in those grains, tunnelling aside, half is carried below 115 cm⁻¹ and nine tenths below 416, and the lowest three branches carry 34%. With tunnelling, the conductivity within such a grain is 1.45 W/(m K) along a, 0.97 along b and 1.17 along c. Tunnelling isn't calculated again for the mean values without four-phonon scattering and with one isotope of each element, but is held at 0.85 W/(m K).", "By the fitted force constants, the lowest optical mode at Γ is 37 cm⁻¹, with 99% of its kinetic energy on F (53% on F3 and 44% on F2); and the lowest mode of the waves that double the cell, at q = (1/2, 1/2, 0), is 8 cm⁻¹, with 99% of its kinetic energy on F (56% on F3 and 24% on F1). Under 40 cm⁻¹ the fit can be off by tens of cm⁻¹, and can hide a weak instability. A mode can be low because its atoms are heavy, so these shares needn't show which atom is held most loosely.", "At 600 K its phonons are strongly damped. Heat then also shifts their frequencies, which is left out, and can change the value by a third or more.", "In its harmonic spectrum, by frozen waves, a mode at Γ or on the zone's boundary is too soft, beside the calculation's noise, to be sure of its frequency or that it's real.", "The remaining notes are on the crystal's structure and ground state.", "Only estimates put some other structures of this formula higher, so one may still be lower. They rest on stored DFT results in the DFT code's r²SCAN+U+rVV10, shifted by a fit to the scale of the DFT code's r²SCAN+U. Only the shift depends on structures that a learned potential relaxed."]}, "run_times": {"this_property": ["Drawing of randomly displaced supercells: 2 s on 4 vCPUs (AMD EPYC).", "r²SCAN+U single point, 102 runs (spin-polarised): from 9 s (42 atoms, 2×2×2 k-mesh) to 31 s (70 atoms, 12 k-points) on 16 vCPUs, summing to 27 min.", "r²SCAN+U single point, 2 runs (42 atoms, 4 k-points, spin-polarised): 16 to 17 s each on 4 vCPUs (AMD EPYC).", "PBEsol+U single point (14 atoms, 63 k-points, spin-polarised): 15 s on 4 vCPUs (AMD EPYC).", "PBEsol+U single point (14 atoms, 245 k-points, spin-polarised): 14 s on 16 vCPUs (AMD EPYC).", "PBEsol+U relaxation (14 atoms, 63 k-points, spin-polarised, 6 steps): 14 s on 16 vCPUs (AMD EPYC).", "PBEsol+U single point with band energies, 2 runs (14 atoms, 245 k-points, spin-polarised): 16 s (bands at 20 k-points) and 20 s (bands at 106 k-points) on 16 vCPUs (AMD EPYC).", "PBEsol+U DFPT permittivity and Born charges with their ground state (14 atoms, 63 k-points, further k-points of its own for the field's response, spin-polarised): 28 s on 16 vCPUs (AMD EPYC).", "phono3py and FourPhonon, phonon Boltzmann transport with three-phonon scattering and randomly sampled four-phonon processes, after a fit of force constants to given forces (14 atoms, 630 three-phonon q-points): 7.2 min on 16 vCPUs (AMD EPYC).", "Together these used 9.5 vCPU-hours."]}}